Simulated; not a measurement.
{"formula": "RbY2InSe4", "space_group": "P-6m2", "property": "electric field gradients and quadrupole couplings", "method": {"name": "r²SCAN+rVV10", "program": "dft", "known_error": "In our tests on 74 crystals, 83 quadrupole couplings of various elements lay typically 10% from the measured ones, and within 25% four times in five, though small ones can be far off."}, "notes": ["The gradients are for atoms at rest. Vzz is the tensor's principal value of largest size. A coupling is the size of eQVzz/h, for the isotope's tabulated quadrupole moment Q (Stone, IAEA, INDC(NDS)-0833, 2021). A site's number counts its element's sites in the structure's order.", "Spin–orbit coupling is left out, which can move the gradients at and beside In. In our tests it moved some heavy elements' by next to nothing, and Bi's in Bi₂Se₃ by over half.", "The remaining notes are on the crystal's structure and ground state.", "The gap in r²SCAN+rVV10 is typically 20 to 30% too narrow, by our tests."], "values": {"sites": {"Rb": {"Vzz_1e21_V_per_m2": -6.45, "asymmetry": 0.0, "isotope": "87Rb", "quadrupole_coupling_size_MHz": 20.8, "highest_NQR_line_MHz": 10.4}, "Y": {"Vzz_1e21_V_per_m2": 0.9, "asymmetry": 0.0}, "In": {"Vzz_1e21_V_per_m2": -2.46, "asymmetry": 0.0, "Vzz_axis": "along c", "isotope": "115In", "quadrupole_coupling_size_MHz": 45.9, "highest_NQR_line_MHz": 7.66}, "Se1": {"Vzz_1e21_V_per_m2": 2.06, "asymmetry": 0.0}, "Se2": {"Vzz_1e21_V_per_m2": 0.35, "asymmetry": 0.0}}}, "structure": {"cell": {"a": 4.146, "c": 15.624}, "sites": [["Rb", "1a", 0, 0, 0], ["Y", "2h", "1/3", "2/3", 0.2549], ["In", "1f", "2/3", "1/3", 0.5], ["Se", "2g", 0, 0, 0.357], ["Se", "2i", "2/3", "1/3", 0.1536]], "relaxed_in": "r²SCAN+rVV10", "starting_structure": "a calculated one from the Open Quantum Materials Database"}, "ground_state": {"method": "r²SCAN+rVV10", "program": "dft", "energy_above_hull_meV_per_atom": 20, "magnetic_order": "none"}, "notes_on_the_results": {"notes": ["By Löwdin's projections, In's p orbital along the axis of Vzz holds 0.35 electrons, and the two across it 0.30 each on average. These counts move charge from anions to cations, so they compare only between sites with like neighbours, and to about 0.03 electron. In our tests an imbalance of under 0.2 electron followed the gradient poorly."]}, "run_times": {"this_property": ["r²SCAN+rVV10 single point with electric field gradients (8 atoms, 243 k-points): 11 s on 4 vCPUs (AMD EPYC).", "r²SCAN+rVV10 single point (8 atoms, 243 k-points): 13 s on 4 vCPUs (AMD EPYC).", "Together these used 96 vCPU-seconds."]}}